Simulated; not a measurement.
{"formula": "CdHF", "space_group": "Fmmm", "property": "refractive index and optical absorption", "method": {"name": "r²SCAN+rVV10 by independent particles, moved to HSE06's gap, without excitons, local fields, phonons or spin–orbit coupling", "program": "dft", "known_error": "In our tests on 54 crystals with direct gaps over 1.2 eV, it missed the refractive index measured below the gap by 3% on average, while Abbe numbers were about a quarter too high, and absorption near the edge was often only half the measured."}, "notes": ["The onsets share the error of HSE06's gap. In our tests on 31 oxides and halides of Zn, Cd, Ga, In, Ge, Sn or Sb, HSE06's gap was nearly always narrower than the measured one, by 0.55 eV on average.", "Coordinates of k are in the reciprocal axes of the conventional cell."], "caution": "Some of these results are doubtful; see the notes after them.", "structure": {"cell": {"a": 5.7, "b": 5.73, "c": 10.134}, "sites": [["Cd", "8i", 0, 0, 0.1297], ["H", "8g", 0.4339, 0, 0], ["F", "8f", 0.25, 0.25, 0.25]], "relaxed_in": "r²SCAN+rVV10", "starting_structure": "a calculated one from the Alexandria database"}, "values": {"refractive_index_at_long_wavelengths": 2.19, "electronic_permittivity": 4.81, "refractive_index_at_589_nm": 2.06, "refractive_index_at_589_nm_by_polarisation": {"along a": 2.3, "along b": 1.98, "along c": 1.94}, "birefringence_at_long_wavelengths": 0.599, "birefringence_at_589_nm": 0.368, "abbe_number": null, "onset_of_direct_absorption_at_1_per_μm_eV": 0.96, "onset_above_band_gap_eV": 0.0, "onset_of_direct_absorption_at_10_per_μm_eV": 2.94, "direct_absorption_at_589_nm_per_μm": 5.4, "efficiency_of_an_ideal_solar_cell_0.5_μm_thick_by_direct_absorption_percent": 30.8}, "ground_state": {"method": "r²SCAN+rVV10", "program": "dft", "energy_above_hull_meV_per_atom": 86, "magnetic_order": "none"}, "notes_on_the_results": {"notes": ["Every transition is moved up by 0.61 eV, which makes the least direct gap 0.96 eV, as in HSE06. That is also its band gap.", "The transition across r²SCAN+rVV10's least direct gap, at the zone-boundary point k = (0, 0, 1), is allowed: its Kane energy 2|p|²/m is 1.52 eV, as a mean over polarisations (0.00 along a, 0.00 along b and 4.6 along c).", "Some polarisation reaches 1 per μm at 0.96 eV, and at 1.95 eV all of them do, a spread of 0.99 eV. By axis, it is first reached at 1.92 eV along a, 1.95 eV along b and 0.96 eV along c.", "Up to 8 eV, the mean ε₂, smoothed by 0.1 eV, has peaks of 1.9 at 1.2 eV, 3.7 at 5.0 eV and 3.4 at 6.1 eV.", "Light of 589 nm lies above the direct gap, so the index there is the real part of a complex one, which we haven't tested and which can change fast with the wavelength. The mean index rises by 0.0584 from 656 to 486 nm, for an Abbe number of 18.1, which doesn't count, since the crystal absorbs at or near those wavelengths.", "Sunlight (AM1.5G) offers 50.3 mA/cm² above the band gap of 0.96 eV, of which a film 500 nm thick on a mirror, with no reflection at its front, absorbs 49.7. With only the radiative loss of a perfect absorber with that gap, a film's efficiency would be 30.8%. That is as uncertain as the absorption near the edge.", "The shift exceeds the gap that it corrects, so the strength of the absorption near the edge is uncertain.", "The remaining notes are on the crystal's structure and ground state.", "The crystal's relaxation began in space group P-1 with 6 atoms in the primitive cell, and ended within 0.03 Å of the higher symmetry of space group Fmmm.", "The crystal's strongest bonds, judged by their lengths, formed layers before its relaxation, and now form a three-dimensional network.", "In r²SCAN+rVV10, a gap as narrow as this crystal's is often half the real one, or less."]}, "run_times": {"this_property": ["HSE06 single point with band energies (6 atoms, 245 k-points, bands at 4 k-points): 20 s on 16 vCPUs (Intel Xeon).", "r²SCAN+rVV10 single point with independent-particle optics (6 atoms, 420 k-points, 210-point k-mesh for the optics, 47 bands, k·p interpolation between the k-points): 34 s on 4 vCPUs (Intel Xeon).", "r²SCAN+rVV10 single point with independent-particle optics (6 atoms, 420 k-points, 1 k-point for the optics, 8 empty bands): 19 s on 4 vCPUs (Intel Xeon).", "Together these used 8.9 vCPU-minutes."]}}